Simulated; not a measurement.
{"formula": "AcPaS4", "space_group": "P4/mmm", "property": "lattice thermal conductivity", "of": {"temperature_K": 300}, "method": {"name": "the phonons' Boltzmann equation with three-phonon, four-phonon and isotope scattering, and wave-like tunnelling between branches, on forces from r²SCAN+rVV10", "program": "The DFT code, phono3py 4.13 and FourPhonon 1.3, with our own scripts for the force constants", "known_error": "In our test of r²SCAN near 300 K on 44 crystals that are bonded in three dimensions, it lay typically 13% above single crystals' measured values and 50% above polycrystals', and one in ten was off by a factor of 2."}, "notes": ["The crystal is taken as perfectly ordered, and any mixing of its elements on one kind of site, as in a solid solution, would usually lower the conductivity, and greatly if their masses differ widely.", "The conductivity is a mean over directions, for the perfect lattice as it is at 0 K, whether or not that survives to this temperature.", "The force constants were fitted to the forces in 108 randomly displaced supercells, with Born charges found by perturbation theory with r²SCAN.", "The strongest bonds set the cubic forces' share, which says little of a loosely held atom.", "The carriers' medians are weighted by the heat that each mode carries, and that of the free path needn't be the product of the other two. These medians follow whichever modes still carry the heat, so more scattering can raise them.", "Branches are counted from the lowest at each wavevector.", "The phonons' mesh has 2,025 wavevectors, and a listed mode's share of the heat is that of all its equivalent wavevectors together. The modes nearest Γ also stand for the longer waves that the mesh misses, so their shares, and those of the lowest frequencies, depend on the mesh.", "Tunnelling between branches is in the conductivity, and is left out of the shares of the heat and of the medians.", "Ac and Pa are each taken as one isotope, and the defects that radioactive decay leaves in a real crystal, which lower its conductivity, are left out.", "Wavevectors q are in the reciprocal axes of the conventional cell.", "The vibrations are calculated without spin–orbit coupling, which can shift them with such heavy atoms.", "The remaining notes are on the crystal's structure and ground state.", "Few compounds of Pa have been made, so a missing competing phase is likelier than usual.", "With spin–orbit coupling a gap in r²SCAN+rVV10 is usually too narrow, so it needn't be nearer the real one than the gap without."], "caution": "The crystal's structure or ground state is in some doubt; see the notes after the results.", "values": {"conductivity_W_per_m_K": 4.8, "conductivity_by_axis_W_per_m_K": {"a": 5.4, "b": 5.4, "c": 3.5}, "isotopically_pure_conductivity_W_per_m_K": 4.8, "conductivity_in_100_nm_grains_W_per_m_K": 3.3, "conductivity_by_axis_within_one_100_nm_grain_W_per_m_K": {"a": 3.8, "b": 3.8, "c": 2.1}, "frequency_below_which_heat_is_carried_in_100_nm_grains_cm-1": {"50%": 63, "90%": 211}, "percent_of_heat_by_the_lowest_three_branches_in_100_nm_grains": 54, "lattice_thermal_diffusivity_mm2_per_s": 3.1, "isochoric_heat_capacity_MJ_per_m3_K": 1.55, "heat_carriers": {"median_free_path_nm": 28, "median_speed_km_per_s": 2.6, "median_lifetime_ps": 12, "percent_of_heat_capacity_that_carries_half_the_heat": 1.7}, "frequency_below_which_heat_is_carried_cm-1": {"50%": 47, "90%": 196}, "percent_of_heat_by_frequency_cm-1": {"0 to 25": 20, "25 to 50": 33, "50 to 75": 17, "75 to 100": 9, "100 to 125": 2, "125 to 150": 2, "150 to 175": 3, "175 to 200": 5, "200 to 225": 4, "over 225": 5}, "percent_of_heat_by_branch": {"1": 17, "2": 29, "3": 22, "4": 7, "5": 5, "6": 1, "7 to 18": 18}, "modes_that_carry_the_most_heat": [{"branch": 2, "at": "q = (1/15, 0, 0)", "equivalent_wavevectors": 4, "frequency_cm-1": 14, "speed_km_per_s": 2.9, "lifetime_ps": 290, "percent_of_heat": 5.0}, {"branch": 3, "at": "q = (0, 0, 1/9)", "equivalent_wavevectors": 2, "frequency_cm-1": 26, "speed_km_per_s": 4.8, "lifetime_ps": 140, "percent_of_heat": 3.9}, {"branch": 3, "at": "q = (1/15, 0, 0)", "equivalent_wavevectors": 4, "frequency_cm-1": 21, "speed_km_per_s": 4.3, "lifetime_ps": 61, "percent_of_heat": 2.4}, {"branch": 3, "at": "q = (1/15, 0, 1/9)", "equivalent_wavevectors": 8, "frequency_cm-1": 29, "speed_km_per_s": 4.1, "lifetime_ps": 35, "percent_of_heat": 2.4}, {"branch": 3, "at": "q = (1/15, 1/15, 0)", "equivalent_wavevectors": 4, "frequency_cm-1": 32, "speed_km_per_s": 4.7, "lifetime_ps": 56, "percent_of_heat": 2.3}, {"branch": 2, "at": "q = (1/15, 1/15, 1/9)", "equivalent_wavevectors": 8, "frequency_cm-1": 23, "speed_km_per_s": 3.0, "lifetime_ps": 73, "percent_of_heat": 2.2}, {"branch": 2, "at": "q = (1/15, 0, 1/9)", "equivalent_wavevectors": 8, "frequency_cm-1": 18, "speed_km_per_s": 2.7, "lifetime_ps": 58, "percent_of_heat": 1.7}, {"branch": 1, "at": "q = (1/15, 0, 1/9)", "equivalent_wavevectors": 8, "frequency_cm-1": 15, "speed_km_per_s": 2.6, "lifetime_ps": 61, "percent_of_heat": 1.6}], "heat_capacity_weighted_anharmonic_linewidth_percent_of_frequency": 3.3, "cubic_forces_at_classical_thermal_displacements_percent_of_harmonic": 17, "four_phonon_percent_of_heat_carrying_phonons_scattering": 5, "tunnelling_percent_of_conductivity": 5}, "structure": {"cell": {"a": 4.68, "c": 6.83}, "sites": [["Ac", "1a", 0, 0, 0], ["Pa", "1d", 0.5, 0.5, 0.5], ["S", "4i", 0, 0.5, 0.2748]], "relaxed_in": "r²SCAN+rVV10", "starting_structure": "a calculated one from the Alexandria database"}, "ground_state": {"method": "r²SCAN+rVV10", "program": "dft", "energy_above_hull_meV_per_atom": 24, "magnetic_order": "none"}, "notes_on_the_results": {"notes": ["The conductivity would be 5% higher without four-phonon scattering, and unchanged in the relaxation-time approximation.", "Our own correction for the longest sound waves, which phono3py's mesh samples poorly, gives 9% of the conductivity.", "The grains' walls are taken to scatter every phonon. The conductivity in grains includes 0.24 W/(m K) of tunnelling, which was calculated again with the walls' scattering added to the modes' widths. The values by axis within one grain include tunnelling.", "Tunnelling isn't calculated again for the mean values without four-phonon scattering and with one isotope of each element, but is held at 0.24 W/(m K).", "By the fitted force constants, the lowest optical mode at Γ is 67 cm⁻¹, moving the atoms mostly perpendicular to c, with 51% of its kinetic energy on Pa and 47% on Ac; and the lowest mode of the waves that double the cell, at Z, is 27 cm⁻¹, moving the atoms mostly perpendicular to c, with 77% of its kinetic energy on Ac and 23% on S. Under 40 cm⁻¹ the fit can be off by tens of cm⁻¹, and can hide a weak instability. A mode can be low because its atoms are heavy, so these shares needn't show which atom is held most loosely.", "A separate calculation of its harmonic spectrum, by frozen waves, found no imaginary mode at its own wavevectors.", "The remaining notes are on the crystal's structure and ground state.", "At its size, the gap in r²SCAN+rVV10 is typically 20 to 40% too narrow, by our tests, and can be under half the real one."]}, "run_times": {"this_property": ["Drawing of randomly displaced supercells: 1 s on 4 vCPUs (AMD EPYC).", "r²SCAN+rVV10 single point, 78 runs: from 95 s (18 atoms, 12 k-points) to 5.4 min (30 atoms, 8 k-points) on 4 vCPUs (Intel Xeon), summing to 4.0 h.", "r²SCAN+rVV10 single point, 34 runs: from 27 s to 3.5 min (both of those: 30 atoms, 9 k-points) on 16 vCPUs, summing to 43 min.", "r²SCAN DFPT permittivity and Born charges with their ground state (6 atoms, 256 k-points, 256-point k-mesh for the field's response in a reduced basis, 864-point k-mesh for the sum of the electric susceptibility): 71 s on 16 vCPUs (Intel Xeon).", "phono3py and FourPhonon, phonon Boltzmann transport with three-phonon scattering and randomly sampled four-phonon processes, after a fit of force constants to given forces (6 atoms, 2,025 three-phonon q-points): 3.6 min on 16 vCPUs (AMD EPYC).", "Together these used 29 vCPU-hours."]}}